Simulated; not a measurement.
{"formula": "NbAs2", "space_group": "C2/m", "property": "orbital make-up of the electronic states", "method": {"name": "r²SCAN, with Löwdin's projections of the states", "program": "our DFT code", "known_error": "In our tests on 61 crystals, our DFT code and VASP agreed within 0.05 eV on a centre and 1 point on a share nine times in ten, but another choice of orbitals often changes a share by 10 to 60% of itself, and typically moves a centre by 0.1 eV, or by 0.3 for an early metal's d and 0.7 for a metal's p."}, "notes": ["Our DFT code projects the states on free atoms' orbitals, made orthogonal by Löwdin's method, and our own script averages over energy, so counts and shares are approximate.", "A shell's centre is the mean energy of the middle 80% of its filled states, over all its element's atoms, and its marks are the means around their 10% and 90% points. Its count includes its share of the bonds, so a formally empty shell has one too.", "Energies are from the Fermi level, and states are counted down to −17 eV. A shell may have gaps between its marks, so its centre is a mean and needn't be a level. Weight in a distant band can pull a mark far out, and the centre too.", "Densities of states are of both spins, and are converged to about 5%, except beside narrow peaks and in dips. Those at the Fermi level are averaged over about 0.1 eV, so beside a steep edge they take in its tail.", "The rest of the states lies in shells that aren't named, such as most elements' outer s, or in no orbital, as between the atoms. Most metals' empty p shells aren't projected on, so their neighbours' counts and shares take in part of that weight."], "values": {"filled_shells": {"Nb 4d": {"electrons_per_atom": 4.3, "centre_eV": -2.62, "lower_mark_eV": -7.9, "upper_mark_eV": -0.9}, "As 4s": {"electrons_per_atom": 1.6, "centre_eV": -11.0, "lower_mark_eV": -13.0, "upper_mark_eV": -6.4}, "As 4p": {"electrons_per_atom": 3.4, "centre_eV": -3.26, "lower_mark_eV": -6.8, "upper_mark_eV": -1.1}}, "states_at_the_fermi_level_per_eV_per_atom": 0.068, "mean_states_per_eV_per_atom_in_ranges_from_the_fermi_level": {"−1.5 to 0 eV": 0.51, "−0.3 to 0 eV": 0.12, "0 to 0.3 eV": 0.064, "0 to 1.5 eV": 0.36}, "shares_at_the_fermi_level_percent": {"Nb 4d": 61, "As 4p": 35, "As 4s": 3, "the rest": 2}, "states_at_the_fermi_level_per_eV_per_atom_of_its_element": {"Nb 4d": 0.12, "As 4s": 0.003, "As 4p": 0.036}}, "structure": {"cell": {"a": 9.375, "b": 3.416, "c": 7.841, "beta": 119.47}, "sites": [["Nb", "4i", 0.1573, 0, 0.1966], ["As", "4i", 0.1407, 0, 0.5286], ["As", "4i", 0.4052, 0, 0.1051]], "relaxed_in": "r²SCAN", "starting_structure": "a measured one from the Crystallography Open Database"}, "ground_state": {"method": "r²SCAN", "program": "our DFT code", "energy_above_hull_meV_per_atom": 0, "magnetic_order": "none"}, "notes_on_the_results": {"notes": ["Within 1.5 eV of the Fermi level the density of states, per eV and atom and averaged over about 0.1 eV, is highest (0.96) at the lower end of that range. Within 1.5 eV of the Fermi level it is lowest (0.051) at +0.10 eV."]}, "run_times": {"this_property": ["Our DFT code, r²SCAN single point with density of states (6 atoms, 11×11×11 k-mesh, 21×21×21 k-mesh for the density of states): 45 s on 16 vCPUs (AMD EPYC)."]}}